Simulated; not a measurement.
{"formula": "ScCo2Ga", "space_group": "P4/mmm", "property": "plasma frequency and Fermi velocity", "method": {"name": "r²SCAN", "program": "The DFT code and BoltzTraP2 26.3.1", "known_error": "In our tests on 28 metals, its plasma frequencies missed the measured ones by 13% in the median and were mostly too high, most of all in the magnets Fe and FeSn, at 1.7 and 2.6 times the measured."}, "notes": ["BoltzTraP2 interpolated the bands from 1152 irreducible k-points. The sums over the Fermi surface are at 300 K, without spin–orbit coupling. The plasma frequency is Drude's, unscreened. All electrons are taken to have one mean free path λ, which isn't calculated. Correlations that make electrons heavier are left out.", "These are the figures of the magnetic order that is given, and can change much with that order.", "The remaining notes are on the crystal's structure and ground state.", "r²SCAN puts the magnetic metals Cr, Fe and Co too low in energy beside many of their compounds, so one that has been made can seem unstable, most of all where that element is among its competing phases.", "r²SCAN can give a metal moments that are too large, or that the real one lacks, and can choose the wrong order."], "caution": "Some of these results are doubtful; see the notes after them.", "values": {"plasma_frequency_eV": 0.75, "rms_fermi_velocity_1e5_m_per_s": 2.8, "resistivity_times_mean_free_path_1e-16_ohm_m2": 276, "lowest_plasma_frequency_eV": 0.75, "highest_plasma_frequency_eV": 0.77, "resistivity_times_mean_free_path_along_best_axis_1e-16_ohm_m2": 256, "resistivity_times_mean_free_path_along_worst_axis_1e-16_ohm_m2": 287}, "structure": {"cell": {"a": 4.129, "c": 3.155}, "sites": [["Sc", "1a", 0, 0, 0], ["Co", "2e", 0, 0.5, 0.5], ["Ga", "1c", 0.5, 0.5, 0]], "relaxed_in": "r²SCAN", "starting_structure": "a calculated one from the Open Quantum Materials Database"}, "ground_state": {"method": "r²SCAN", "program": "dft", "energy_above_hull_meV_per_atom": 104, "magnetic_order": "antiferromagnetic"}, "notes_on_the_results": {"notes": ["The plasma frequency is 0.75 eV in the ab plane and 0.77 along c, with a root mean square of 0.75. On their own k-mesh, these sums have 0.037 states per eV and atom at the Fermi level.", "The resistivity times λ is 287 × 10⁻¹⁶ Ω m² in the ab plane and 256 along c, with a harmonic mean of 276.", "In this method it has few carriers, whose number rests on a slight overlap of the bands, so these figures are only rough.", "The remaining notes are on the crystal's structure and ground state.", "Another structure of this formula, one from the Materials Project in space group Fm-3m, lies 54 meV per atom below the crystal."]}, "run_times": {"this_property": ["r²SCAN single point with band energies, 8 runs (8 atoms, 810 k-points, spin-polarised): from 13 s (bands at 75 k-points) to 1.7 min (bands at 320 k-points) on 16 vCPUs, summing to 4.4 min.", "BoltzTraP2, band interpolation and Boltzmann transport, 4 runs (8 atoms, 14 bands): from 4 s (75 irreducible k-points) to 12 s (1,152 irreducible k-points) on 4 vCPUs (AMD EPYC), summing to 26 s.", "Together these used 72 vCPU-minutes."]}}